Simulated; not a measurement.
{"series": "Mo adatoms on monolayer h-BN, under strain", "what_changes": "the biaxial strain", "about": "These values are gathered from the members' own records, and the series may have further members that aren't given here. A pair of members is compared in the methods that have both. The methods disagree on it if two put it in opposite orders, each by more than any stated margin, and it's otherwise too close to tell if one is within that margin. Signs are counted likewise. A percentage is null where the mean size is within the margin. Agreement between methods doesn't show that they're right.", "quantities": [{"quantity": "barrier for hopping, in the easiest direction, in eV", "methods_and_checks": ["Plane-wave PAW in the DFT code. Sites and paths were searched on a learned potential that was corrected to each member's first method, and were converged in every semilocal one, while any hybrid's values are single points. A barrier for hopping is the highest saddle on the lowest route that was found from the adatom's lowest site to a copy of it, less that site's energy. On flat faces, mostly of metals, r²SCAN+rVV10's barriers have a median error of 26% against 87 measurements, which misses our mark of 20%. Only 9 of them weren't on metals."], "members": [{"member": "no strain", "note": "Its own record lists a doubt.", "r²SCAN+rVV10": 0.002, "rev-vdW-DF2": 0.001, "PBEsol": 0.002, "HSE06": 0.002}, {"member": "1.5% of biaxial tension", "note": "Its own record lists a doubt.", "r²SCAN+rVV10": 0.003, "rev-vdW-DF2": 0.003, "PBEsol": 0.003, "HSE06": 0.004}, {"member": "3% of biaxial tension", "note": "Its own record lists a doubt.", "r²SCAN+rVV10": 0.002, "rev-vdW-DF2": 0.005, "PBEsol": 0.0}], "agreement": {"margin": 0.02, "all methods": {"on_each_member's_sign": {"agree": 0, "disagree": 0, "too_close_to_tell": 3}, "on_each_pair's_order": {"agree": 0, "disagree": 0, "too_close_to_tell": 3}}, "rev-vdW-DF2 against r²SCAN+rVV10": {"on_each_member's_sign": {"agree": 0, "disagree": 0, "too_close_to_tell": 3}, "on_each_pair's_order": {"agree": 0, "disagree": 0, "too_close_to_tell": 3}, "mean_difference": 0.000667, "mean_absolute_difference_as_percent_of_the_mean_size": null, "mean_absolute_difference_in_changes_between_members_as_percent_of_their_mean_size": null}, "PBEsol against r²SCAN+rVV10": {"on_each_member's_sign": {"agree": 0, "disagree": 0, "too_close_to_tell": 3}, "on_each_pair's_order": {"agree": 0, "disagree": 0, "too_close_to_tell": 3}, "mean_difference": -0.000667, "mean_absolute_difference_as_percent_of_the_mean_size": null, "mean_absolute_difference_in_changes_between_members_as_percent_of_their_mean_size": null}, "HSE06 against r²SCAN+rVV10": {"on_each_member's_sign": {"agree": 0, "disagree": 0, "too_close_to_tell": 2}, "on_each_pair's_order": {"agree": 0, "disagree": 0, "too_close_to_tell": 1}, "mean_difference": 0.0005, "mean_absolute_difference_as_percent_of_the_mean_size": null, "mean_absolute_difference_in_changes_between_members_as_percent_of_their_mean_size": null}}}, {"quantity": "adsorption energy, in eV", "methods_and_checks": ["Plane-wave PAW in the DFT code. Sites and paths were searched on a learned potential that was corrected to each member's first method, and were converged in every semilocal one, while any hybrid's values are single points. An adsorption energy is from the clean slab and the free atom, and is negative where the atom binds. Against 26 measured adsorption energies of metal atoms, nearly all on metals, r²SCAN+rVV10's median error is 26% (0.53 eV; always guessing the measured median gives 15%), and it binds too strongly in 21. That misses our mark of 10%."], "members": [{"member": "no strain", "note": "Its own record lists a doubt.", "r²SCAN+rVV10": -0.247, "rev-vdW-DF2": -0.257, "PBEsol": -0.154, "HSE06+D3(BJ)": -0.375}, {"member": "1.5% of biaxial tension", "note": "Its own record lists a doubt.", "r²SCAN+rVV10": -0.254, "rev-vdW-DF2": -0.268, "PBEsol": -0.177, "HSE06+D3(BJ)": -0.373}, {"member": "3% of biaxial tension", "note": "Its own record lists a doubt.", "r²SCAN+rVV10": -0.262, "rev-vdW-DF2": -0.283, "HSE06+D3(BJ)": -0.372}]}]}